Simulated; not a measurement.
{"formula": "Rb2CuICl3", "space_group": "Aea2", "property": "relaxed structure and formation energy", "method": {"name": "r²SCAN+U+rVV10 (U = 3 eV on Cu)", "program": "dft", "known_error": "On oxides, oxysalts and halides of mono- and divalent Cu in our tests, each left out of the fit of its elements' energies, it missed measured formation enthalpies by 0.02 eV per atom on average. Its competing phases and elements may have used any of our builds. Put on one zero, their energies agreed within 0.13 meV per atom in nine of ten, but about one magnetic run in fifty ended in another state."}, "notes": ["A learned potential took the relaxation's first steps, and DFT finished it. No distortion of lower symmetry was looked for, except any that an order of spins or orbitals brings, so the crystal may be unstable against one.", "The values with spin–orbit coupling rest on a further run, with no atom moved and the spins started along c. All the others leave it out.", "The hull is built from a list of measured and predicted phases of these elements, in the same method. Most of those were relaxed by a learned potential and then loosely by DFT, which in a few left the potential's cell as it was.", "The energies of the metals with a U, and of O₂, F₂ and Cl₂, each have a shift that is fitted to measured formation enthalpies.", "A label such as Rb1 counts that element's sites, in the structure's order.", "The formation energy is relative to bcc Rb, Cu's fitted energy, solid I₂ and Cl₂'s fitted energy.", "Our list of phases has no other structure of this formula, so none was compared.", "Its gap is called direct or indirect in the zone of the magnetic cell, which is twice as large as the crystal's primitive cell and folds its bands.", "In our tests on five chlorides and bromides, the gap in r²SCAN with a U was up to 1.5 eV too narrow.", "r²SCAN+U+rVV10 can choose the wrong magnetic order, or give one to a crystal that really has none."], "caution": "Some of these results are doubtful; see the notes after them.", "structure": {"cell": {"a": 7.225, "b": 7.225, "c": 16.438}, "sites": [["Rb", "4a", 0, 0, 0], ["Rb", "4a", 0, 0, 0.2617], ["Cu", "4a", 0, 0, 0.6195], ["I", "4a", 0, 0, 0.7869], ["Cl", "4a", 0, 0, 0.477], ["Cl", "8b", 0.2213, 0.2213, 0.6249]], "relaxed_in": "r²SCAN+U+rVV10 (U = 3 eV on Cu)", "before_relaxation": {"source": "a calculated one, made by putting other elements into a structure from the Materials Project or the Crystallography Open Database and relaxing it with the learned potential PET-OMat", "space_group": "Aea2", "cell": {"a": 7.474, "b": 7.472, "c": 16.717}, "sites": [["Rb", "4a", 0, 0, 0], ["Rb", "4a", 0, 0, 0.2607], ["Cu", "4a", 0, 0, 0.6171], ["I", "4a", 0, 0, 0.7834], ["Cl", "4a", 0, 0, 0.4761], ["Cl", "8b", 0.2143, 0.2138, 0.6228]]}}, "values": {"formation_energy_eV_per_atom": -1.485, "energy_above_hull_meV_per_atom": 24, "band_gap_eV": 1.21, "gap_is_direct": false, "least_direct_gap_eV": 1.22, "density_g_per_cm3": 3.62, "volume_Å3_per_atom": 30.65, "magnetic_order": "antiferromagnetic", "kind_of_order_is_decided_in_this_method": true, "net_moment_μB_per_formula_unit": 0.0, "formation_energy_with_spin_orbit_eV_per_atom": -1.483, "band_gap_with_spin_orbit_eV": 1.13, "dimensions_of_bonding": 3, "is_polar": true, "nearest_neighbours_Å": {"Cu–Cl": 2.26, "Cu–I": 2.75, "Rb–Cl": 3.29}, "neighbours": {"Rb1": "8 Cl (4 at 3.29 and 4 at 3.63 Å) and 1 I at 3.50 Å", "Rb2": "5 Cl (4 at 3.42 and 1 at 3.54 Å) and 4 I at 3.64 Å", "Cu": "5 Cl (2 at 2.26, 1 at 2.34 and 2 at 2.85 Å) and 1 I at 2.75 Å [CuCl₅I octahedron, uneven bonds]", "I": "1 Cu at 2.75 Å and 5 Rb (1 at 3.50 and 4 at 3.64 Å)", "Cl1": "1 Cu at 2.34 Å and 5 Rb (1 at 3.54 and 4 at 3.63 Å)", "Cl2": "2 Cu at 2.26 and 2.85 Å (176° apart) and 4 Rb (2 at 3.29 and 2 at 3.42 Å)"}, "lowest_mixture_of_other_formulas": [{"formula": "Rb2CuCl4", "space_group": "Cmce", "share_of_atoms": 0.579, "formation_energy_eV_per_atom": -1.635, "structure_is_from": "the Materials Project"}, {"formula": "RbCl", "space_group": "Pm-3m", "share_of_atoms": 0.196, "formation_energy_eV_per_atom": -2.226, "structure_is_from": "the Materials Project"}, {"formula": "Cu4I5", "space_group": "I-4", "share_of_atoms": 0.135, "formation_energy_eV_per_atom": -0.343, "structure_is_from": "OQMD"}, {"formula": "RbI3", "space_group": "Pnma", "share_of_atoms": 0.09, "formation_energy_eV_per_atom": -0.905, "structure_is_from": "the Materials Project"}], "energy_above_that_mixture_meV_per_atom": 24}, "notes_on_the_results": {"notes": ["Through its 1 I and 5 Cl, Cu shares corners with 4 Cu (Cu–Cl–Cu 176°). That count leaves out Rb.", "The RbCl in the mixture lies 5 meV per atom below its usual form, which is in space group Fm-3m (COD 9009736).", "Occupations of the d shells' natural orbitals, out of 1 for each spin, with U = 3 eV on Cu: Cu, majority 1.00 × 4, 0.99 and minority 1.00 × 3, 0.98, 0.53.", "The electrons with a U may settle in several states, and this is the lowest that a search found in this cell."]}, "run_times": {"relaxation_and_ground_state": ["The learned potential PET-MAD, first guess at the structure, which DFT may not use (14 atoms): 13 s on 4 vCPUs (Intel Xeon).", "r²SCAN+U+rVV10 single point, 6 runs: from 15 s (14 atoms, 36 k-points, light settings) to 62 s (28 atoms, 8 k-points, spin-polarised, light settings) on 4 vCPUs (Intel Xeon), summing to 3.9 min.", "r²SCAN+U+rVV10 single point, 14 runs (spin-polarised): from 16 s (14 atoms, 4×4×4 k-mesh, light settings) to 69 s (56 atoms, 16 k-points, light settings) on 16 vCPUs, summing to 7.2 min.", "r²SCAN+U+rVV10 search for the lowest filling of the orbitals, 2 runs (spin-polarised, light settings): 87 s (28 atoms, 4 k-points) and 3.1 min (14 atoms, 6 k-points) on 4 vCPUs (Intel Xeon).", "r²SCAN+U+rVV10 relaxation (14 atoms, 24 k-points, spin-polarised, 5 steps): 16 s on 16 vCPUs (Intel Xeon).", "r²SCAN+U+rVV10 single point with band energies, 3 runs (28 atoms, spin-polarised): from 43 s (8 k-points, bands at 13 k-points) to 2.0 min (48 k-points, bands at 30 k-points) on 16 vCPUs (Intel Xeon), summing to 3.6 min.", "r²SCAN+U+rVV10+SOC single point with band energies (28 atoms, 8 k-points, bands at 13 k-points): 92 s on 16 vCPUs (AMD EPYC).", "Together these used 4.0 vCPU-hours."]}}